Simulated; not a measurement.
{"formula": "Hf3O", "space_group": "P6_322", "property": "relaxed structure and formation energy", "method": {"name": "r²SCAN", "program": "dft", "known_error": "On compounds other than oxides and halides in our tests, it missed measured formation enthalpies by 0.06 eV per atom and volumes by 1.6% on average. Its competing phases and elements may have used any of our builds. Put on one zero, their energies agreed within 0.13 meV per atom in nine of ten, but about one magnetic run in fifty ended in another state."}, "notes": ["A learned potential took the relaxation's first steps, and DFT finished it. No distortion of lower symmetry was looked for, except any that an order of spins or orbitals brings, so the crystal may be unstable against one.", "The values with spin–orbit coupling rest on a further run, with no atom moved. All the others leave it out.", "The hull is built from a list of measured and predicted phases of these elements, in the same method. Most of those were relaxed by a learned potential and then loosely by DFT, which in a few left the potential's cell as it was.", "In our tests the cohesive energies of 22 transition metals missed by 0.4 eV per atom on average, and a compound carries its elements' errors in proportion.", "The states at the Fermi level are averaged over about 0.1 eV.", "The formation energy is relative to hcp Hf and O₂ molecules."], "structure": {"cell": {"a": 5.57, "c": 5.099}, "sites": [["Hf", "6g", 0.3363, 0, 0], ["O", "2c", "1/3", "2/3", 0.25]], "relaxed_in": "r²SCAN", "before_relaxation": {"source": "a calculated one from the Alexandria database", "space_group": "P6_322", "cell": {"a": 5.583, "c": 5.128}, "sites": [["Hf", "6g", 0.3362, 0, 0], ["O", "2c", "1/3", "2/3", 0.25]]}}, "values": {"formation_energy_eV_per_atom": -1.454, "energy_above_hull_meV_per_atom": 12, "cohesive_energy_eV_per_atom": 6.94, "band_gap_eV": 0.0, "states_at_fermi_level_per_eV_per_atom": 0.54, "unenhanced_sommerfeld_coefficient_mJ_per_K2_per_mol_of_atoms": 1.28, "density_g_per_cm3": 13.37, "volume_Å3_per_atom": 17.12, "magnetic_order": "none", "formation_energy_with_spin_orbit_eV_per_atom": -1.452, "band_gap_with_spin_orbit_eV": 0.0, "states_at_fermi_level_with_spin_orbit_per_eV_per_atom": 0.54, "dimensions_of_bonding": 3, "is_polar": false, "nearest_neighbours_Å": {"Hf–O": 2.25}, "neighbours": {"Hf": "2 O at 2.25 Å (132° apart) and 12 Hf at 3.13 to 3.24 Å", "O": "6 Hf at 2.25 Å [OHf₆ octahedron]"}, "lowest_mixture_of_other_formulas": [{"formula": "Hf6O", "space_group": "P-31c", "share_of_atoms": 0.795, "formation_energy_eV_per_atom": -0.865, "structure_is_by_analogy": true}, {"formula": "HfO2", "space_group": "P2_1/c", "share_of_atoms": 0.204, "formation_energy_eV_per_atom": -3.802, "structure_is_from": "the Materials Project"}], "energy_above_that_mixture_meV_per_atom": 12}, "notes_on_the_results": {"notes": ["Another structure of this formula, one built by analogy with a form of Zr₃O, in space group R-3c, lies 6 meV per atom below the crystal. That structure has a formation energy of −1.459 eV per atom and 17.1 Å³ per atom, and is listed with 8 atoms in its primitive cell. On its own mesh of k-points, that structure's gap is zero in r²SCAN.", "The relaxed crystal is itself among the listed phases, one built by analogy with a form of Zr₃O.", "No lower state came from starting with parallel spins. The first, coarse run had moments, which died in the relaxation."]}, "run_times": {"relaxation_and_ground_state": ["The learned potential PET-MAD, first guess at the structure, which DFT may not use (8 atoms): 11 s on 4 vCPUs (Intel Xeon).", "r²SCAN single point, 5 runs (8 atoms): from 11 s (7×7×7 k-mesh, light settings) to 25 s (810 k-points) on 4 vCPUs (AMD EPYC), summing to 89 s.", "r²SCAN relaxation (8 atoms, 392 k-points, spin-polarised, 5 steps): 20 s on 16 vCPUs (AMD EPYC).", "r²SCAN single point with band energies (8 atoms, 392 k-points, bands at 147 k-points): 33 s on 4 vCPUs (AMD EPYC).", "r²SCAN single point with density of states (8 atoms, 162 k-points, 1,296-point k-mesh for the density of states): 22 s on 4 vCPUs (AMD EPYC).", "r²SCAN+SOC single point with density of states (8 atoms, 162 k-points, 1,296-point k-mesh for the density of states): 31 s on 16 vCPUs (AMD EPYC).", "Together these used 24 vCPU-minutes."]}}